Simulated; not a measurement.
{"formula": "TaWS4", "space_group": "Cmm2", "property": "orbital make-up of the electronic states", "method": {"name": "r²SCAN+rVV10, with Löwdin's projections of the states", "program": "our DFT code", "known_error": "In our tests on 61 crystals, our DFT code and VASP agreed within 0.05 eV on a centre and 1 point on a share nine times in ten, but another choice of orbitals often changes a share by 10 to 60% of itself, and typically moves a centre by 0.1 eV, or by 0.3 for an early metal's d and 0.7 for a metal's p."}, "notes": ["Our DFT code projects the states on free atoms' orbitals, made orthogonal by Löwdin's method, and our own script averages over energy, so counts and shares are approximate.", "A shell's centre is the mean energy of the middle 80% of its filled states, over all its element's atoms, and its marks are the means around their 10% and 90% points. Its count includes its share of the bonds, so a formally empty shell has one too.", "Energies are from the Fermi level, and states are counted down to −17 eV. A shell may have gaps between its marks, so its centre is a mean and needn't be a level. Weight in a distant band can pull a mark far out, and the centre too.", "Densities of states are of both spins, and are converged to about 5%, except beside narrow peaks and in dips. Those at the Fermi level are averaged over about 0.1 eV, so beside a steep edge they take in its tail.", "The rest of the states lies in shells that aren't named, such as most elements' outer s, or in no orbital, as between the atoms. Most metals' empty p shells aren't projected on, so their neighbours' counts and shares take in part of that weight.", "These states are calculated without spin–orbit coupling, which would split Ta 5d and W 5d."], "structure": {"cell": {"a": 3.26, "b": 12.374, "c": 5.64}, "sites": [["Ta", "2a", 0, 0, 0], ["W", "2b", 0, 0.5, 0.4926], ["S", "4e", 0, 0.1237, 0.6577], ["S", "4e", 0, 0.374, 0.1657]], "relaxed_in": "r²SCAN+rVV10", "starting_structure": "a calculated one from the Open Quantum Materials Database"}, "values": {"filled_shells": {"Ta 5d": {"electrons_per_atom": 3.9, "centre_eV": null, "lower_mark_eV": null, "upper_mark_eV": -0.4}, "W 5d": {"electrons_per_atom": 4.9, "centre_eV": -3.21, "lower_mark_eV": null, "upper_mark_eV": -0.4}, "S 3p": {"electrons_per_atom": 4.4, "centre_eV": -3.36, "lower_mark_eV": -5.7, "upper_mark_eV": -1.3}}, "states_at_the_fermi_level_per_eV_per_atom": 0.33, "mean_states_per_eV_per_atom_in_ranges_from_the_fermi_level": {"−1.5 to 0 eV": 0.5, "−0.3 to 0 eV": 0.45, "0 to 0.3 eV": 0.32, "0 to 1.5 eV": 0.11}, "shares_at_the_fermi_level_percent": {"Ta 5d": 39, "W 5d": 34, "S 3p": 22, "the rest": 5}, "states_at_the_fermi_level_per_eV_per_atom_of_its_element": {"Ta 5d": 0.77, "W 5d": 0.68, "S 3p": 0.11}}, "ground_state": {"method": "r²SCAN+rVV10", "program": "our DFT code", "energy_above_hull_meV_per_atom": 17, "magnetic_order": "none"}, "notes_on_the_results": {"notes": ["Part of Ta 5d lies far down, among the s bands, which pull its lower mark down to −10.0 eV, and can pull its centre too, which comes out at −3.36 eV, so neither is given as a value.", "Part of W 5d lies far down, among the s bands, which pull its lower mark down to −8.7 eV, so that isn't given as a value.", "Within 1.5 eV of the Fermi level the density of states, per eV and atom and averaged over about 0.1 eV, is highest (0.87) at −0.55 eV. It stays above half of that from −0.83 to −0.12 eV. Within 1.5 eV of the Fermi level it is lowest (0.000) at the upper end of that range."]}, "run_times": {"this_property": ["Our DFT code, r²SCAN+rVV10 single point with density of states (6 atoms, 847 k-points, 5,292-point k-mesh for the density of states): 21 s on 16 vCPUs (AMD EPYC)."]}}